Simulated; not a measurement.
{"film": "amorphous In–Ga–Zn oxide (In:Ga:Zn = 3:1:2)", "defect": "one added H", "method": "Plane-wave PAW DFT in VASP 6.6.1, with the potentials In_d, Ga_d_GW, Zn, O and H, at 450 eV, in a periodic amorphous cell of about 72 metal atoms, made self-consistent at the one k-point (¼, ¼, ¼). Each run begins with a rough one in PBEsol, which in a charged cell gives a BRMIX warning, as it starts from neutral atoms. Every run is a single point at a structure that r²SCAN relaxed in our DFT code, in a cell that a learned potential had quenched. A defect's structure is a minimum from a search about one site. It needn't be the lowest there, nor its charge the stable one. The cell has one defect for about 100 O, and a uniform background cancels any charge. Its O are matched to the perfect film's by the least movement, which also names any vacant site, and a distance from the defect is from the nearest of that site and its H. r²SCAN and LAK are meta-GGAs, and HSE06 is a screened hybrid. A shift is a core electron's binding energy, as XPS sees it, less its element's mean in the perfect cell. An initial-state shift has no hole, and is that of the depth of r²SCAN's 1s level, for the metals too. A shift with the hole comes from the cost in total energy of taking an electron from one atom's O 1s, In 3d, Ga 2p or Zn 2p shell and out of the cell, while the valence electrons relax, without spin, and the atoms and the other core electrons are held. That cost less the 1s level's depth is set against its mean over eight O, or two atoms of that metal, drawn at random from the perfect cell, and the difference is added to the initial-state shift. A defect's cell is aligned with the perfect one on the levels of the half of the atoms that lie furthest from the defect. The atoms described are any hydroxyl's O, the nearest metal to any H on metal and, where electrons are trapped, the nearby metal or pair of metals whose spheres gain most s electrons in r²SCAN. Beside an H, those must also match the metals that hold the electrons in our DFT code. If that leaves no O or no metal, the most changed one is added, which is that within 4 Å whose 1s level the defect moves most, up or down. In, Ga and Zn count as bonded to O within 2.65, 2.35 and 2.5 Å, and to H within 2.45, 2.2 and 2.25, and H to O within 1.3.", "film's_making": "The film is modelled by 7 cubic, periodic and stoichiometric cells of 168 atoms, with no surface and no hydrogen of their own. A learned potential cooled each from a melt, at 10 K/ps from 1,900 to 700 K, at no pressure. 1 more of this film's cells was dropped for beginning to crystallise. r²SCAN relaxed the cells to zero pressure, though a cube keeps a shear stress of about 1 GPa, and aged them: it put a vacancy (neutral, and +2) or a proton at each O, or a hydride beside each metal atom, relaxed, undid that and relaxed again, and kept any form that was over 0.04 eV lower with no O–O or metal–metal bond. A wider search can still find lower ones. A sputtered or ALD film isn't made so, and its structure may differ.", "known_errors": "An initial-state shift can have the wrong sign beside a defect: in our first 450 or so defects, r²SCAN's hole added 0.4 to 1.0 eV at a hydroxyl, and took 0.3 to 1.0 eV from a metal with trapped electrons, 0.2 ± 0.1 from a hydride's metal and 0.1 ± 0.2 from an O beside a vacancy. Beside a charged defect that was alone, with no free carriers, the shifts would be roughly 0.2 eV higher for each positive charge and lower for each negative one, which can be 100% of them, and that isn't added. The few drawn atoms leave the zero of the shifts with a hole unsure by about 0.04 eV, or 8% of a shift of 0.5 eV. In five defects' cells, a cutoff of 600 eV or four k-points moved r²SCAN's shifts by at most 0.01 eV, or 2% of their mean size. Between gases, such shifts were within about 5% of those of PySCF with all electrons, though each metal had only two or three gases. No larger cell was tried, and no second code has repeated a film.", "lab_check": "Against hydroxyls' measured O 1s shifts in eight crystalline hydroxides and oxyhydroxides, r²SCAN's were 14% (0.16 eV) off on average, mostly too small, which passes our bar of 25%. LAK's and HSE06's were 12% off. In amorphous InGaZnO₄, ZnGa₂O₄ and ZnAl₂O₄, seven separations of O 1s from a metal's line, less the same in that metal's own oxide, were 92% (0.23 eV) off in r²SCAN, which misses that bar, though the sources themselves scatter by 0.1 to 0.3 eV. The shifts of metal–metal bonds in GaSe and InSe had the right sign and were 33% too small, but are too few for a test. No shift at a vacancy or a hydride was checked.", "series": "XPS shifts: added H atoms in amorphous In–Ga–Zn oxide (In:Ga:Zn = 3:1:2)", "cell": {"name": "cell 4, site 103", "atoms_with_no_defect": "In36 Ga12 Zn24 O96", "side_Å": 12.93, "film's_density_g/cm³": 6.19}, "charge": "−1", "hydrogen_is": "H on metal", "atoms_within_4_Å_of_the_defect_or_described_below,_by_their_numbers_in_this_cell,_xyz_in_Å": "H 168: 0.00 0.00 0.00; Zn 68: -1.10 0.75 -0.94; Zn 70: -0.30 -0.16 1.64; O 135: 0.34 1.54 -2.06; O 147: 1.53 -0.23 2.24; O 127: -1.56 -1.63 1.67; O 137: 1.07 -2.48 0.78; O 165: -2.52 1.66 0.08; O 99: -2.17 -0.45 -2.11; O 103: -0.55 1.60 2.59; O 113: 0.42 -1.45 -2.76; Ga 43: 2.70 -1.12 1.16; In 19: 1.52 2.81 -0.73; In 4: 1.48 -2.59 -1.39; Ga 39: 0.82 0.26 -3.29; O 133: 3.09 -1.34 -0.71; In 28: -0.97 -3.34 0.75; O 89: -0.25 3.62 -0.28; In 23: -1.43 3.17 1.36; O 151: -0.56 -3.49 -1.30; O 126: 2.26 2.75 1.46; In 32: -1.49 -2.35 -2.82", "about_this_form": ["This form came from a search for H on metal, which usually isn't the lowest at this charge: in r²SCAN a hydroxyl beside a metal–metal bond is often lower."], "atoms": [{"line": "O 1s of atom 127", "is": "the most changed O within 4 Å", "neighbours_(and_how_many_O_each_metal_has)": "Zn at 1.93 Å (3 O), In at 2.03 Å (5 O), In at 2.06 Å (5 O)", "from_the_defect_Å": 2.8, "in_the_perfect_film": "Zn at 1.98 Å (4 O), Zn at 2.12 Å (4 O), In at 2.12 Å (5 O), In at 2.16 Å (5 O)", "moved_from_there_Å": 1.06, "initial-state_shift_in_r²SCAN_eV": -0.4, "of_which_the_change_from_the_perfect_film_eV": -0.77, "shift_with_the_hole_eV": {"r²SCAN": -0.4, "LAK": -0.41, "HSE06": -0.42}}, {"line": "Zn 2p of atom 68", "is": "the nearest metal to an H on metal", "neighbours": "O at 1.97, 1.99 and 1.99 Å; H at 1.63 Å; nearest metal Zn at 2.84 Å", "from_the_defect_Å": 1.63, "in_the_perfect_film": "O at 1.94, 1.98, 1.98 and 2.12 Å; nearest metal Zn at 3.03 Å", "moved_from_there_Å": 0.44, "initial-state_shift_in_r²SCAN_eV": 0.14, "of_which_the_change_from_the_perfect_film_eV": 0.06, "shift_with_the_hole_eV": {"r²SCAN": -0.12, "LAK": -0.14, "HSE06": -0.14}}], "other_atoms_within_4_Å": {"columns": "the atom (and its neighbours), its distance from the defect in Å, its initial-state shift in r²SCAN, and the change in that from the perfect film, in eV", "rows": ["Zn 70 (3 O and 1 H, was 4 O) 1.67 -0.19 -0.23", "O 135 (InGaZn) 2.60 -0.51 -0.33", "O 147 (InGaZn) 2.72 -0.67 -0.27", "O 137 (In3Ga) 2.81 -0.45 -0.10", "O 165 (InGaZn) 3.02 -0.19 -0.19", "O 99 (InZn3) 3.07 0.24 -0.07", "O 103 (In3Zn) 3.09 -0.42 0.12", "O 113 (In2Ga) 3.14 -0.25 0.05", "Ga 43 (5 O) 3.14 -0.01 -0.06", "In 19 (5 O) 3.28 -0.12 -0.02", "In 4 (6 O) 3.29 -0.05 -0.01", "Ga 39 (4 O) 3.40 -0.38 -0.05", "O 133 (In2GaZn) 3.45 0.17 -0.01", "In 28 (5 O) 3.56 0.00 -0.35", "O 89 (In3) 3.64 -0.60 0.06", "In 23 (6 O) 3.73 -0.50 0.06", "O 151 (In3Zn) 3.76 0.30 0.08", "O 126 (In4) 3.84 -0.02 -0.04", "In 32 (5 O) 3.96 0.22 0.07"]}, "initial-state_shifts_in_r²SCAN_of_the_cell's_96_O": {"mean_change_from_the_perfect_film_of_the_12_within_4_Å_eV": -0.12, "greatest_eV": {"here": 1.07, "at_the_same_sites_in_the_perfect_film": 1.11}, "number_over_+0.8_eV": {"here": 3, "at_the_same_sites_in_the_perfect_film": 3}}, "rough_addition_to_the_shifts_beside_the_defect_if_it_were_alone,_with_no_background_or_free_carriers,_as_a_point_charge_in_the_film's_calculated_static_permittivity_eV": -0.19, "mean_seconds_for_one_hole_on_16_vCPUs,_with_the_last_two_starting_from_r²SCAN's_orbitals": {"the start in PBEsol": 306, "r²SCAN": 496, "LAK": 657, "HSE06": 2989}, "run_times": ["r²SCAN ground state, with core levels and field gradients, in VASP, 2 runs (168 to 169 atoms): 544 to 1,009 s each on 16 vCPUs (Intel Xeon).", "single points with a core hole in r²SCAN, then LAK, then HSE06, in VASP, 2 runs (169 atoms): 3,540 to 5,359 s each on 16 vCPUs (AMD EPYC).", "LAK ground state, with core levels and field gradients, in VASP (169 atoms): 672 s on 16 vCPUs (Intel Xeon).", "HSE06 ground state, with core levels and field gradients, in VASP (169 atoms): 3,940 s on 16 vCPUs (Intel Xeon)."]}